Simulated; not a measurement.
{"formula": "NaOsO3", "space_group": "Pnma", "property": "relaxed structure and ground state", "method": {"name": "PBEsol", "program": "dft", "in_general": "The crystal is relaxed with density functional theory in a plane-wave PAW code, using PBEsol, a GGA functional, with spin. DFT starts from a learned potential's guess (PET-MAD or PET-OMat) where that lies near the starting structure, and from the starting structure too where the guess goes far. A few collinear magnetic orders are tried wherever a moment survives, and the relaxation keeps the starting symmetry unless such an order lowers it. All this is at 0 K, for perfectly ordered crystals, without zero-point energy, spin–orbit coupling, a Hubbard U or long-range dispersion forces.", "caveats": ["The ground state's runs didn't search the filling of the open d or f shell, so a state of lower energy, perhaps with a gap, may have been missed."]}, "values": {"volume_Å3_per_atom": 10.75, "density_g_per_cm3": 8.07, "formation_energy_eV_per_atom": -1.317, "band_gap_eV": 0.0, "magnetic_order": "antiferromagnetic", "net_spin_moment_μB_per_formula_unit": 0.0, "largest_atomic_spin_moment_μB": 0.63}, "structure": {"cell": {"a": 5.364, "b": 7.544, "c": 5.312}, "sites": [["Na", "4c", 0.0341, 0.25, 0.4912], ["Os", "4a", 0, 0, 0], ["O", "4c", 0.4911, 0.25, 0.5807], ["O", "8d", 0.2118, 0.5403, 0.7106]], "relaxed_in": "PBEsol", "starting_structure": "a calculated one from the Materials Project", "before_relaxation": {"space_group": "Pnma", "cell": {"a": 5.4, "b": 7.564, "c": 5.301}, "sites": [["Na", "4c", 0.0426, 0.25, 0.4888], ["Os", "4a", 0, 0, 0], ["O", "4c", 0.4769, 0.25, 0.5874], ["O", "8d", 0.2069, 0.5451, 0.7044]]}}, "notes_on_the_results": {"notes": ["Relaxed NaOsO₃: space group Pnma, 20 atoms in the primitive cell, 10.75 Å³ per atom, 8.07 g/cm³", "Neighbours: Na has 9 O at 2.29 to 2.95 Å [1 more O at 3.05 Å]. Os has 6 O (4 at 1.93 and 2 at 1.94 Å) [OsO₆ octahedron]. O1 has 2 Os at 1.93 Å (154° apart) and 3 Na (1 at 2.29, 1 at 2.50 and 1 at 2.95 Å). O2 has 2 Os at 1.93 and 1.94 Å (155° apart) and 3 Na (1 at 2.32, 1 at 2.57 and 1 at 2.66 Å). The shortest Na–Os distance is 3.13 Å, Na–Na 3.71 Å and Os–Os 3.77 Å.", "Formation energy: −1.317 eV per atom, from bcc Na (space group Im-3m), hcp Os (space group P6_3/mmc) and O₂ molecules.", "Magnetism: antiferromagnetic, with no net moment. Spins are opposed in all of the Os–Os pairs at 3.77 Å and in none at 5.31 Å. The spins form alternating (110) layers, 2.2 Å apart. The pairs that O bridges at over 140° are Os–O–Os at 3.77 Å (154 to 155°), all opposed. The moments within atomic spheres, whose radii are about 0.4 of each atom's shortest bond and so grow with it, are Os ±0.63 μB.", "This is the lowest state found from 19 collinear starts. On the structure relaxed from parallel spins, rougher runs with fewer k-points give the states these energies in meV per Os, by the share of Os–Os pairs that are opposed: this order (all at 3.77 Å), −19.7; no moments, 0. With each relaxed and with the full k-points, this state lies 27 meV per Os below the state without moments.", "Band gap (PBEsol): none, or under 0.05 eV, as the valence and conduction bands touch or nearly do. The density of states at the Fermi level, averaged over about 0.1 eV, is 0.11 per eV per atom."]}, "run_times": {"this_calculation": ["PBEsol single point, 12 runs (20 atoms): from 7 s (96 k-points, light settings) to 22 s (420 k-points) on 4 vCPUs (AMD EPYC), summing to 2.4 min.", "PBEsol single point, 13 runs (spin-polarised): from 8 s to 26 s (both of those: 40 atoms, 48 k-points, light settings) on 16 vCPUs, summing to 3.3 min.", "PBEsol relaxation, 4 runs (20 atoms, 200 k-points): from 12 s (6 steps) to 22 s (spin-polarised, 5 steps) on 16 vCPUs, summing to 65 s.", "PBEsol single point (20 atoms, 96 k-points, spin-polarised, light settings): 9 s on 16 vCPUs (AMD EPYC).", "PBEsol single point with band energies, 3 runs (20 atoms, 420 k-points, spin-polarised): from 16 s (bands at 40 k-points) to 29 s (bands at 314 k-points) on 16 vCPUs (AMD EPYC), summing to 64 s.", "Together these used 99 vCPU-minutes."]}}